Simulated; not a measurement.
{"formula": "ZrMn2Ge2", "space_group": "I4/mmm", "property": "electric field gradients and quadrupole couplings", "method": {"name": "r²SCAN", "program": "dft", "known_error": "In our tests on 74 crystals, none a known magnet or with a U, 83 quadrupole couplings lay typically 10% from the measured ones, but small ones can be far off, and in four salts with nearly degenerate d orbitals Fe's Mössbauer splittings were mostly 1.6 to 3 times too large."}, "notes": ["The gradients are for atoms at rest. Vzz is the tensor's principal value of largest size. A coupling is the size of eQVzz/h, for the isotope's tabulated quadrupole moment Q (Stone, IAEA, INDC(NDS)-0833, 2021).", "The gradients are those of the magnetic state, whose order, uneven filling of the orbitals or slight distortion can give a site a gradient or an asymmetry that the structure's symmetry forbids. Where it makes a site's atoms differ, the largest is given. An NQR line leaves out the hyperfine field of that order, which would split it.", "The remaining notes are on the crystal's structure and ground state.", "r²SCAN can give a metal moments that are too large, or that the real one lacks, and can choose the wrong order."], "caution": "Some of these results are doubtful; see the notes after them.", "structure": {"cell": {"a": 3.778, "c": 10.968}, "sites": [["Zr", "2a", 0, 0, 0], ["Mn", "4d", 0, 0.5, 0.25], ["Ge", "4e", 0, 0, 0.3893]], "relaxed_in": "r²SCAN", "starting_structure": "a calculated one from the Open Quantum Materials Database"}, "values": {"sites": {"Zr": {"Vzz_1e21_V_per_m2": -2.46, "asymmetry": 0.0, "isotope": "91Zr", "quadrupole_coupling_size_MHz": 10.5, "highest_NQR_line_MHz": 3.14}, "Mn": {"Vzz_1e21_V_per_m2": 3.2, "asymmetry": 0.0, "Vzz_axis": "along c", "isotope": "55Mn", "quadrupole_coupling_size_MHz": 25.5, "highest_NQR_line_MHz": 7.65}, "Ge": {"Vzz_1e21_V_per_m2": 4.47, "asymmetry": 0.0, "isotope": "73Ge", "quadrupole_coupling_size_MHz": 21.2, "highest_NQR_line_MHz": 3.53}}}, "ground_state": {"method": "r²SCAN", "program": "dft", "energy_above_hull_meV_per_atom": 69, "magnetic_order": "ferromagnetic"}, "notes_on_the_results": {"notes": ["By Löwdin's projections, Mn's d orbitals hold 5.87 electrons, and dxy + dx²−y² − (dxz + dyz)/2 − dz² is +0.11, with z along the axis of Vzz. These counts move charge from anions to cations, so they compare only between sites with like neighbours, and to about 0.03 electron. A positive imbalance makes Vzz more positive, but uneven p orbitals, which aren't counted, often outweigh it.", "At Zr and Ge, a coarser mesh of k-points may change the gradient by up to a quarter, or by 0.04 × 10²¹ V/m² where it is small."]}, "run_times": {"this_property": ["r²SCAN single point with electric field gradients (5 atoms, 5,400 k-points, spin-polarised): 38 s on 16 vCPUs (AMD EPYC).", "r²SCAN single point with electric field gradients (5 atoms, 2,304 k-points, spin-polarised): 57 s on 4 vCPUs (AMD EPYC).", "r²SCAN single point (5 atoms, 1,176 k-points, spin-polarised): 40 s on 4 vCPUs (AMD EPYC).", "Together these used 17 vCPU-minutes."]}}